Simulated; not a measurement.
{"material": "amorphous La₇₅Mg₂₅ oxide", "nominal_atomic_percent": {"La": 31.58, "Mg": 10.53, "O": 57.89}, "how_its_cells_were_made": "The learned potential PET-MAD-S 1.6 cooled 6 melts of about 101 atoms (starting temperature 3700 to 3900 K) at 81 to 87 K/ps, with its pressure corrected to DFT's, to 45% of their starting temperature, and then to 300 K in a few ps. VASP, in r²SCAN+rVV10 without spin, then relaxed each glass's atoms and volume at 0 K. Springs kept the hot anions from pairing. So fast a quench leaves more disorder than a real glass has, and the composition may really crystallise or unmix.", "cells": 6, "density": {"method": "The volume that VASP's r²SCAN+rVV10 gave after the learned potential's quench.", "known_error": "It was 4% from the measured density (root mean square) in 45 oxide glasses and dense films.", "g_per_cm3": 5.69}, "thermal_conductivity": {"method": "Calculated by the harmonic theory of Allen and Feldman, in r²SCAN+rVV10 without spin, by our plane-wave PAW DFT code. That relaxed each cell's atoms again at its volume, to 0.003 eV/Å, and found its force constants by perturbation theory, at 500 eV and Γ. They were interpolated to 4×4×4 wavevectors, with the long-ranged forces of the Born charges. A mode's diffusivity sums its couplings to the others by the heat flux, and we gave that sum's delta function a Gaussian's standard deviation of 0.84 to 0.87 meV, which is four spacings of the lower half of the modes. The modes have Bose–Einstein statistics, and the structure is frozen at every temperature. Anharmonicity, the long free paths of sound waves, any electrons' heat and a film's interfaces are left out.", "known_error": "It usually reads low, and it failed its check on films. For about 55 bulk oxide glasses at room temperature, it gave a median 0.8 of the measured value, and 0.65 to 1.1 for eight in ten. About a quarter of those were measured as diffusivities, which we multiplied by our own heat capacities. For 19 oxide and nitride films the median was 0.8 too, but that range was 0.5 to 1.6, and it predicted the changes between one laboratory's films no better than assuming none. In–Zn and In–Ga–Zn oxides read 0.45 to 0.75, and no oxide of Hf or Zr could be checked. Other temperatures are nearly unchecked, and the cold values can be much lower still, as Si₃N₄'s was at 100 K.", "numerical_tests": "In tests on three to fourteen oxide cells each, other k-points, a higher cutoff or HSE06 moved the value at 300 K by under 2%. Twice the atoms moved Al₂O₃'s by 2%, and SiO₂'s by −1 ± 8%. VASP's force constants, with our own sum, agreed within 3% in two cells.", "cautions": ["Some of these results are doubtful; see the notes after them."], "at_300_k_w_per_m_k": 0.747, "its_standard_error_over_the_cells": 0.006, "by_cell_at_300_k_w_per_m_k": {"1": 0.743, "2": 0.736, "3": 0.767, "4": 0.732, "5": 0.74, "6": 0.764}, "thermal_diffusivity_at_300_k_mm2_per_s": 0.35, "by_temperature_w_per_m_k": {"100 K": 0.42, "150 K": 0.559, "200 K": 0.649, "250 K": 0.708, "300 K": 0.747, "400 K": 0.792, "500 K": 0.816, "600 K": 0.829}, "notes_on_the_results": {"cautions": ["In cell 2, the Bragg reflections are near or over our limit for a glass, so there may be some crystalline order.", "In cells 4 and 6, some interpolated modes away from Γ are imaginary, and are left out."]}}, "minimum_thermal_conductivity": {"method": "Cahill and Pohl's formula, for comparison, with the speeds of sound from Voigt's averages of VASP's r²SCAN+rVV10 elastic constants. For those a learned potential proposed how the ions follow a strain.", "known_error": "For about 75 oxides and nitrides, the value at 300 K was a median 1.0 times the measured one, and 0.7 to 1.6 for eight in ten. Such cells' Young's moduli average about a fifth under the measured ones, so the speeds are probably a tenth low.", "longitudinal_and_transverse_speeds_km_per_s": [4.57, 2.31], "at_300_k_w_per_m_k": 0.73, "at_high_temperature_w_per_m_k": 0.8}, "thermodynamics": {"method": "Our harmonic sums over the same r²SCAN+rVV10 modes of our DFT code, at constant volume.", "known_error": "They weren't checked against measurements. They leave out anharmonicity, expansion, the glass transition and the configurational entropy.", "heat_capacity_j_per_g_k": {"100 K": 0.184, "150 K": 0.263, "200 K": 0.317, "250 K": 0.352, "300 K": 0.376, "400 K": 0.404, "500 K": 0.418, "600 K": 0.427}, "vibrational_entropy_at_300_k_j_per_k_and_mole_of_atoms": 25.0, "zero_point_energy_mev_per_atom": 52.0}, "vibrations": {"method": "Our sums over the same harmonic r²SCAN+rVV10 modes and Allen–Feldman diffusivities of our DFT code, with the cells pooled. A participation ratio is 1 where all atoms share a mode's energy equally.", "known_error": "They weren't checked against measurements. In four cells of various glasses, VASP's wavenumbers agreed within about 5 cm⁻¹ (root mean square). So small a cell describes the lowest band poorly, and overstates a localised mode's participation ratio.", "columns": ["per cent of the modes", "their mean diffusivity in mm²/s", "per cent of the conductivity at 300 K", "their mean participation ratio at Γ", "per cent of the infrared intensity at Γ, by the Born charges of every cell"], "by_wavenumber_per_cm": {"0 to 50": [3.2, 0.755, 8.1, 0.2, 0.6], "50 to 100": [11.2, 0.485, 18.3, 0.25, 1.6], "100 to 150": [12.1, 0.4, 16.0, 0.29, 4.4], "150 to 200": [10.3, 0.299, 9.9, 0.38, 11.0], "200 to 250": [10.4, 0.274, 8.8, 0.42, 21.2], "250 to 300": [11.1, 0.311, 10.2, 0.39, 20.1], "300 to 350": [10.5, 0.325, 9.5, 0.37, 13.1], "350 to 400": [8.2, 0.284, 6.1, 0.34, 10.7], "400 to 450": [5.1, 0.248, 3.1, 0.31, 5.7], "450 to 500": [5.3, 0.302, 3.6, 0.33, 3.9], "500 to 550": [5.9, 0.297, 3.6, 0.3, 3.8], "550 to 600": [4.4, 0.253, 2.1, 0.22, 2.2], "600 to 650": [2.1, 0.189, 0.7, 0.1, 1.4], "650 to 700": [0.3, 0.053, 0.0, 0.03, 0.3], "700 to 750": [0.1, 0.026, 0.0, 0.02, 0.1]}}, "dielectric_response": {"method": "Perturbation theory in r²SCAN+rVV10 by our DFT code, on a shifted 2×2×2 mesh, with the ions' part from the harmonic modes at Γ. One soft mode can dominate that part in a cell, so these are medians over every cell.", "known_error": "These weren't themselves checked against measurements. In 356 oxide cells both constants were a median 2% above those of a method in VASP, whose static constant erred by about 25% against measured oxides. That one was 1.6 to 1.8 times too high for five of nine films with much La or Zr, and only 0.4 to 0.6 of the four highest measured constants, those of Nb₂O₅, SrTa₂O₆, LaLuO₃ and a bismuth borate.", "electronic_dielectric_constant": 4.07, "static_dielectric_constant": 25.3, "mean_born_charges_e": {"La": 4.0, "Mg": 1.94, "O": -2.53}}, "run_times": ["r²SCAN+rVV10 relaxation, perturbation theory with a field and Allen–Feldman sums in our DFT code, 6 runs (100 to 102 atoms): 706 to 753 s each on 16 vCPUs (AMD EPYC)."]}